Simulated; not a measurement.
{"formula": "AgNbF6", "space_group": "P4_2/mcm", "property": "band gap", "method": {"name": "HSE06, without phonons or spin–orbit coupling, but for the values that name the coupling", "program": "dft", "known_error": "In our tests on ten ionic halides to which it gave 4 to 6 eV, HSE06 was 1.1 to 2.6 eV narrower than the measured band gap."}, "notes": ["The change that spin–orbit coupling makes to the gap is from HSE06 made self-consistent with it."], "structure": {"cell": {"a": 4.998, "c": 9.356}, "sites": [["Ag", "2b", 0, 0, 0.25], ["Nb", "2c", 0.5, 0.5, 0], ["F", "4i", 0.23, 0.23, 0], ["F", "8o", 0.3076, 0.3076, 0.3573]], "relaxed_in": "r²SCAN", "starting_structure": "a calculated one from the Materials Project"}, "values": {"band_gap_eV": 4.71, "gap_type": "indirect, but nearly direct", "valence_top_at": "M", "conduction_bottom_at": "Γ", "least_direct_gap_eV": 4.73, "least_direct_gap_at": "Γ", "band_gap_with_spin_orbit_eV": 4.59, "gap_type_with_spin_orbit": "direct", "conduction_bottom_with_spin_orbit_at": "M", "least_direct_gap_with_spin_orbit_eV": 4.59}, "ground_state": {"method": "r²SCAN", "program": "dft", "energy_above_hull_meV_per_atom": 0, "band_gap_eV": 3.24, "magnetic_order": "none"}, "run_times": {"this_property": ["HSE06 single point with band energies (16 atoms, 32 k-points, bands at 3 k-points): 23 s on 16 vCPUs (AMD EPYC).", "r²SCAN+SOC single point with band energies (16 atoms, 36 k-points, with a search for the band edges over many further k-points): 8 s on 16 vCPUs (AMD EPYC).", "HSE06+SOC single point (16 atoms, 32 k-points): 73 s on 16 vCPUs (AMD EPYC).", "Together these used 28 vCPU-minutes."]}}